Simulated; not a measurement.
{"material": "YPt₂ on 6H-SiC(0001)", "family": "contacts to silicon carbide", "design": {"semiconductor": "6H-SiC", "face": "(0001)", "contact": "YPt2"}, "name": "YPt₂ on 6H-SiC(0001)", "semiconductor": "6H-SiC", "semiconductor_face": "(0001)", "contact": "YPt2", "contact_structure": "relaxed from COD 2310882", "contact_space_group": "Fd-3m", "spin": "none, so any magnetic order is left out", "terminating_element": null, "segregated_element": null, "method": "Periodic cells of alternating semiconductor and contact, each with two interfaces and its own orientation of the contact, which takes the strain. The learned potential PET-MAD chose each cell's endings and arrangement. Our DFT code then relaxed all but the semiconductor's middle in r²SCAN (PAW, 480 eV). A barrier joins r²SCAN's Fermi level to the bulk's HSE06 band edges through the electrostatic potential in that middle, with spin–orbit coupling in the valence edge. It is the named face's, and the interface energy is the mean of that face's and the opposite one's. The interface energy is against the bulk semiconductor and the strained contact, whose strain energy is the learned potential's, at the chemical potentials given, which are in the middle of any range that is left free, and against the pure element for any added atoms. That with no reservoir has each cell at the potentials that favour it least, of those that the two crystals allow. A relaxation has settled once its forces are under 0.12 eV/Å and the next step promises under 0.03 eV, or once they are under 0.35 eV/Å and two steps have gained under 0.03 eV.", "check_against_measurements": {"summary": "This method failed its comparison with measurements on such contacts. Against 8 published barriers of cleanly laid or reacted contacts on bare 6H-SiC, it was 0.39 eV off (root mean square), and 0.18 eV too high on average. Seven more, on oxygen-covered 3C-SiC, were 0.71 eV too low. Over all 15, the difference between two contacts was 0.51 eV off, which is worse than the 0.41 eV of predicting none, and had the right sign in only 12 of 23 pairs that differ by 0.2 eV or more. Most compounds, and interface energies, are unchecked. The calculated gaps are 0.11 to 0.14 eV under the measured ones in Hara's thesis (Kyoto University). So these values are this method's, and aren't known to be a real contact's.", "properties": {}}, "notes": ["with one cell, the barrier is that of the arrangement found, and another search could give a different one", "on this polar face the barrier is rough, as the potential's slope in the semiconductor's middle is followed in a straight line to the face", "every interface is clean and at 0 K; the search lets the outer 3 to 4 Å of each crystal mix, which for a reactive metal can take up most or all of the contact, as that may be only 11 Å thick", "the search is short and can miss the lowest arrangement, and the barriers have no image lowering or band bending", "the k-mesh is shifted to leave out the zone's centre, so states at a band's very edge aren't sampled; a negative barrier means that the Fermi level lies in the band, and its size is rough", "VASP supplied the band edges' small steps from the k-mesh to the true extrema, and the spin–orbit shift", "the search could add or remove outer atoms, so the element that meets the contact needn't be the one that usually ends this face"], "electron_barrier_eV": 1.36, "hole_barrier_eV": 1.55, "hse06_band_gap_eV": 2.91, "interface_energy_J_per_m2": 1.25, "interface_energy_with_no_reservoir_J_per_m2": 2.18, "values_are": "means over the cells", "cells_without_a_result": 0, "barrier_standard_error_eV": 0.27, "barrier_standard_error_is": "from the 0.27 eV by which such a contact's cells usually scatter", "chemical_potentials_against_the_elements_eV": {"Si": -0.36, "C": -0.36, "Y": -1.78, "Pt": -0.89}, "cells": [{"contact_face": "(111)", "contact_strains_percent": [-1.4, -1.4], "area_angstrom2": 24.6, "formula": "C24Pt14Si27Y6", "electron_barrier_eV": 1.36, "hole_barrier_eV": 1.55, "interface_energy_J_per_m2": 1.25, "rough_electron_barrier_at_the_opposite_face_eV": 1.0, "k_mesh": [6, 6, 1], "largest_force_eV_per_angstrom": 0.073, "relaxation_settled": true, "thickest_mixed_layer_angstrom": 0.0, "contact_atoms": 20, "contact_atoms_over_3.6_angstrom_from_the_semiconductors": 14, "structure_from_the_learned_potential": {"lattice_angstrom": [[0.0, 5.329, 0.0], [-4.615, -2.664, 0.0], [1.492, 0.359, 37.329]], "species": ["Y", "Pt", "Y", "Pt", "Pt", "Si", "Si", "Si", "C", "C", "C", "Si", "Si", "Si", "C", "C", "C", "Si", "Si", "Si", "C", "C", "C", "Si", "Si", "Si", "C", "C", "C", "Si", "Si", "Si", "C", "C", "C", "Si", "Si", "Si", "C", "C", "C", "Si", "Si", "Si", "C", "C", "C", "Si", "Si", "Si", "C", "C", "C", "Si", "Si", "Si", "Pt", "Pt", "Pt", "Y", "Pt", "Y", "Pt", "Pt", "Pt", "Y", "Pt", "Y", "Pt", "Pt", "Pt"], "cartesian_positions_angstrom": [[-2.997, 2.491, -14.107], [-1.456, -0.39, -13.427], [0.022, 2.601, -12.623], [-2.685, 3.596, -11.184], [-1.936, 0.934, -11.162], [-4.615, -1.145, -9.811], [-1.156, 4.51, -9.704], [-3.431, 1.851, -9.688], [-4.617, -0.895, -7.906], [-1.528, 4.448, -7.858], [-3.092, 1.788, -7.843], [-3.08, -0.002, -7.261], [-1.537, 2.664, -7.257], [-0.004, 0.01, -7.195], [-3.081, -0.004, -5.362], [-0.003, 0.003, -5.323], [-1.537, 2.661, -5.358], [-0.001, 1.779, -4.712], [-1.544, 4.438, -4.717], [-3.075, 1.772, -4.718], [0.0, 1.776, -2.831], [-1.538, 4.441, -2.831], [-3.077, 1.776, -2.831], [-1.538, 0.888, -2.204], [-3.077, -1.776, -2.204], [0.0, 3.553, -2.204], [-1.538, 0.888, -0.317], [-3.077, -1.776, -0.317], [0.0, 3.553, -0.317], [-3.077, 0.0, 0.314], [0.0, 0.0, 0.314], [-1.538, 2.664, 0.314], [-3.077, 0.0, 2.206], [0.0, 0.0, 2.206], [-1.538, 2.664, 2.206], [-1.538, 0.888, 2.831], [-3.077, -1.776, 2.831], [0.0, 3.553, 2.831], [-1.536, 0.891, 4.719], [-3.078, -1.778, 4.719], [-0.002, 3.556, 4.719], [0.004, 1.782, 5.349], [-1.545, 4.444, 5.349], [-3.075, 1.771, 5.349], [-4.607, -0.879, 7.237], [-1.55, -0.885, 7.236], [-3.075, 1.767, 7.237], [-4.617, 2.666, 7.837], [-1.539, 2.665, 7.858], [-3.077, 0.002, 7.91], [-0.0, 5.331, 9.694], [-1.539, 2.666, 9.739], [-3.078, 0.001, 9.876], [-1.483, 4.435, 10.42], [-3.097, 1.831, 10.419], [-0.036, 1.735, 10.422], [-3.08, 2.524, 12.702], [-0.652, 1.414, 12.703], [-0.905, 4.069, 12.707], [-3.086, 0.009, 13.987], [-1.549, 2.66, 14.99], [-0.01, 0.033, 15.526], [-2.37, -1.245, 17.128], [-4.624, 0.153, 17.206], [-2.278, 1.409, 17.279], [-4.614, -2.573, 18.84], [-3.101, -0.016, 19.441], [-1.529, 2.768, 19.936], [-3.831, 1.508, 21.546], [-1.477, 0.242, 21.596], [-3.754, -1.144, 21.836]]}, "structure_relaxed_in_r2scan": {"lattice_angstrom": [[0.0, 5.329, 0.0], [-4.615, -2.664, 0.0], [1.446, 0.335, 37.32]], "species": ["Y", "Pt", "Y", "Pt", "Pt", "Si", "Si", "Si", "C", "C", "C", "Si", "Si", "Si", "C", "C", "C", "Si", "Si", "Si", "C", "C", "C", "Si", "Si", "Si", "C", "C", "C", "Si", "Si", "Si", "C", "C", "C", "Si", "Si", "Si", "C", "C", "C", "Si", "Si", "Si", "C", "C", "C", "Si", "Si", "Si", "C", "C", "C", "Si", "Si", "Si", "Pt", "Pt", "Pt", "Y", "Pt", "Y", "Pt", "Pt", "Pt", "Y", "Pt", "Y", "Pt", "Pt", "Pt"], "cartesian_positions_angstrom": [[-2.959, 2.553, -14.118], [-1.48, -0.339, -13.431], [0.03, 2.699, -12.586], [-2.711, 3.62, -11.195], [-1.916, 0.958, -11.17], [-4.625, -1.256, -9.778], [-1.173, 4.523, -9.704], [-3.422, 1.867, -9.703], [-4.618, -0.903, -7.903], [-1.528, 4.439, -7.854], [-3.096, 1.779, -7.849], [-3.081, -0.008, -7.265], [-1.541, 2.655, -7.262], [-0.005, -0.001, -7.19], [-3.08, -0.007, -5.359], [-0.002, 0.001, -5.319], [-1.536, 2.658, -5.358], [-0.001, 1.778, -4.714], [-1.543, 4.435, -4.719], [-3.074, 1.77, -4.72], [0.0, 1.776, -2.831], [-1.538, 4.441, -2.831], [-3.077, 1.776, -2.831], [-1.538, 0.888, -2.204], [-3.077, -1.776, -2.204], [0.0, 3.553, -2.204], [-1.538, 0.888, -0.317], [-3.077, -1.776, -0.317], [0.0, 3.553, -0.317], [-3.077, 0.0, 0.314], [0.0, 0.0, 0.314], [-1.538, 2.664, 0.314], [-3.077, 0.0, 2.206], [0.0, 0.0, 2.206], [-1.538, 2.664, 2.206], [-1.538, 0.888, 2.831], [-3.077, -1.776, 2.831], [0.0, 3.553, 2.831], [-1.537, 0.889, 4.717], [-3.08, -1.778, 4.717], [-0.003, 3.555, 4.717], [0.001, 1.782, 5.348], [-1.547, 4.442, 5.348], [-3.076, 1.771, 5.348], [-4.614, -0.88, 7.234], [-1.552, -0.888, 7.234], [-3.076, 1.769, 7.235], [-4.62, 2.665, 7.839], [-1.542, 2.665, 7.868], [-3.082, 0.0, 7.902], [-0.008, 5.33, 9.692], [-1.546, 2.666, 9.761], [-3.085, 0.001, 9.863], [-1.497, 4.443, 10.42], [-3.109, 1.82, 10.42], [-0.033, 1.734, 10.42], [-3.085, 2.513, 12.696], [-0.632, 1.415, 12.71], [-0.919, 4.093, 12.704], [-3.094, 0.021, 14.027], [-1.558, 2.669, 14.964], [0.004, 0.048, 15.556], [-2.329, -1.258, 17.147], [-4.586, 0.138, 17.145], [-2.245, 1.4, 17.267], [-4.594, -2.573, 18.832], [-3.129, -0.007, 19.43], [-1.516, 2.763, 19.91], [-3.796, 1.516, 21.562], [-1.448, 0.232, 21.535], [-3.74, -1.131, 21.842]]}}], "notes_on_the_results": {"notes": ["the search could add or remove atoms at the chemical potentials given, as if from a reservoir, and the interface energy includes what that gained; had the two crystals been their only source, with pure elements left over, the same cells would give 2.18 J/m², or less if those elements reacted in turn"]}, "run_times": ["structure search with the learned potential PET-MAD (71 atoms): 361 s on 16 vCPUs (AMD EPYC).", "r²SCAN relaxation in our DFT code (71 atoms): 113 s on 16 vCPUs (AMD EPYC).", "r²SCAN single point in our DFT code (71 atoms): 94 s on 16 vCPUs (AMD EPYC)."]}